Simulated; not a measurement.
{"formula": "Ba8Ag2Sn", "space_group": "P1", "property": "electric field gradients and quadrupole couplings", "method": {"name": "r²SCAN", "program": "dft", "known_error": "In our tests on 74 crystals, none a known magnet or with a U, 83 quadrupole couplings lay typically 10% from the measured ones, but small ones can be far off, and in four salts with nearly degenerate d orbitals Fe's Mössbauer splittings were mostly 1.6 to 3 times too large."}, "notes": ["The gradients are for atoms at rest. Vzz is the tensor's principal value of largest size. A coupling is the size of eQVzz/h, for the isotope's tabulated quadrupole moment Q (Stone, IAEA, INDC(NDS)-0833, 2021). A site's number counts its element's sites in the structure's order.", "Spin–orbit coupling is left out, which can move the gradients at and beside Sn. In our tests it moved some heavy elements' by next to nothing, and Bi's in Bi₂Se₃ by over half.", "The gradients are those of the magnetic state, whose order, uneven filling of the orbitals or slight distortion can give a site a gradient or an asymmetry that the structure's symmetry forbids. Where it makes a site's atoms differ, the largest is given. An NQR line leaves out the hyperfine field of that order, which would split it."], "caution": "Some of these results are doubtful; see the notes after them.", "values": {"sites": {"Ba1": {"Vzz_1e21_V_per_m2": -7.24, "asymmetry": 0.86, "Vzz_axis": "along its bonds to Ag and Sn", "isotope": "137Ba", "quadrupole_coupling_size_MHz": 41.3, "highest_NQR_line_MHz": 23.0}, "Ba2": {"Vzz_1e21_V_per_m2": -8.97, "asymmetry": 0.75, "Vzz_axis": "along its bonds to Ag and Sn", "isotope": "137Ba", "quadrupole_coupling_size_MHz": 51.2, "highest_NQR_line_MHz": 27.9}, "Ba3": {"Vzz_1e21_V_per_m2": 5.15, "asymmetry": 0.57, "Vzz_axis": "at 75° to its shortest bond (to Ag)", "isotope": "137Ba", "quadrupole_coupling_size_MHz": 29.4, "highest_NQR_line_MHz": 15.4}, "Ba4": {"Vzz_1e21_V_per_m2": -4.31, "asymmetry": 0.4, "Vzz_axis": "towards a neighbouring Sn", "isotope": "137Ba", "quadrupole_coupling_size_MHz": 24.6, "highest_NQR_line_MHz": 12.6}, "Ba5": {"Vzz_1e21_V_per_m2": 6.65, "asymmetry": 0.58, "Vzz_axis": "at 69° to its shortest bond (to Ag)", "isotope": "137Ba", "quadrupole_coupling_size_MHz": 37.9, "highest_NQR_line_MHz": 20.0}, "Ba6": {"Vzz_1e21_V_per_m2": -5.41, "asymmetry": 0.78, "Vzz_axis": "towards a neighbouring Sn", "isotope": "137Ba", "quadrupole_coupling_size_MHz": 30.9, "highest_NQR_line_MHz": 17.0}, "Ba7": {"Vzz_1e21_V_per_m2": 8.3, "asymmetry": 0.55, "Vzz_axis": "at 84° to its shortest bond (to Ag)", "isotope": "137Ba", "quadrupole_coupling_size_MHz": 47.4, "highest_NQR_line_MHz": 24.8}, "Ba8": {"Vzz_1e21_V_per_m2": -5.3, "asymmetry": 0.57, "Vzz_axis": "at 62° to its shortest bond (to Ag)", "isotope": "137Ba", "quadrupole_coupling_size_MHz": 30.2, "highest_NQR_line_MHz": 15.9}, "Ag1": {"Vzz_1e21_V_per_m2": -5.96, "asymmetry": 0.73}, "Ag2": {"Vzz_1e21_V_per_m2": 6.95, "asymmetry": 0.67}, "Sn": {"Vzz_1e21_V_per_m2": -6.24, "asymmetry": 0.13}}}, "structure": {"cell": {"a": 7.66, "b": 7.957, "c": 9.134, "alpha": 98.77, "beta": 103.91, "gamma": 100.25}, "sites": [["Ba", "1a", 0, 0, 0], ["Ba", "1a", 0.0268, 0.4376, 0.4548], ["Ba", "1a", 0.1968, 0.5496, 0.9516], ["Ba", "1a", 0.2507, 0.0355, 0.6512], ["Ba", "1a", 0.4701, 0.2094, 0.3225], ["Ba", "1a", 0.6025, 0.6948, 0.6614], ["Ba", "1a", 0.6831, 0.3594, 0.9752], ["Ba", "1a", 0.7343, 0.8388, 0.3017], ["Ag", "1a", 0.2151, 0.7874, 0.3026], ["Ag", "1a", 0.4981, 0.9351, 0.9791], ["Sn", "1a", 0.7922, 0.1546, 0.6579]], "relaxed_in": "r²SCAN", "starting_structure": "a calculated one from the Alexandria database"}, "ground_state": {"method": "r²SCAN", "program": "dft", "energy_above_hull_meV_per_atom": 64, "magnetic_order": "ferromagnetic", "kind_of_order_is_decided_in_this_method": false}, "notes_on_the_results": {"notes": ["At Ag1, Ag2 and Sn, a coarser mesh of k-points may change the gradient by up to a quarter, or by 0.04 × 10²¹ V/m² where it is small.", "Where the asymmetry is near 1, Vzz's sign and axis say little.", "The remaining notes are on the crystal's structure and ground state.", "The crystal's relaxation moved far from the starting structure.", "The crystal's relaxation began in space group Cm with 11 atoms in the primitive cell, and didn't keep that symmetry.", "The magnetic order is undecided, since no other order was obtained on this structure. DFT often gives a metal weak moments that the real one lacks, so this one's may not be real."]}, "run_times": {"this_property": ["r²SCAN single point with electric field gradients, with its SCF unconverged, 4 runs (11 atoms, spin-polarised): from 14 min (200 k-points) to 89 min (420 k-points) on 16 vCPUs (Intel Xeon), summing to 3.0 h.", "r²SCAN single point with electric field gradients (11 atoms, 420 k-points, spin-polarised): 31 min on 32 vCPUs (Intel Xeon).", "r²SCAN single point with electric field gradients (11 atoms, 200 k-points, spin-polarised): 24 min on 16 vCPUs (Intel Xeon).", "Together these used 71 vCPU-hours."]}}